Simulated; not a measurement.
{"material": "amorphous Ge₃₃Se₃₇S₃₀", "nominal_atomic_percent": {"Ge": 33.0, "S": 30.0, "Se": 37.0}, "how_its_cells_were_made": "A learned potential (a NEP) cooled 6 melts of about 100 atoms (starting temperature 1200 K) at 0.7 K/ps, under 0.3 GPa, and another, PET-MAD, annealed them. VASP, in r²SCAN+rVV10 without spin, then relaxed each glass's atoms and volume at 0 K. The melts were cooled under a load, which was chosen to bring six trial glasses near their measured densities. So fast a quench leaves more disorder than a real glass has, and the composition may really crystallise or unmix.", "cell": "Number 5 of 6. One cell's values scatter about the glass's.", "atoms_in_the_cell": {"Ge": 33, "S": 30, "Se": 37}, "structure": {"method": "A learned potential's quench, last relaxed in r²SCAN+rVV10 by our DFT code.", "cubic_cell_side_angstrom": 14.432, "positions_angstrom": {"Ge": [[3.48, 1.02, 12.0], [4.25, 11.07, 1.94], [2.75, 9.75, 5.04], [2.19, 14.35, 8.88], [4.58, 13.99, 14.29], [10.89, 5.15, 8.93], [11.68, 12.98, 9.03], [10.6, 11.93, 0.52], [4.74, 9.17, 9.73], [10.81, 2.56, 0.68], [7.67, 9.59, 9.67], [12.36, 0.6, 6.53], [14.4, 8.3, 12.64], [11.98, 14.12, 2.95], [1.0, 6.23, 2.59], [5.2, 4.48, 6.49], [7.85, 3.93, 13.97], [0.15, 5.6, 13.82], [9.56, 5.92, 1.84], [11.09, 14.43, 12.57], [9.42, 12.13, 3.7], [13.44, 5.57, 10.58], [4.35, 6.91, 3.87], [10.39, 7.53, 4.74], [14.06, 7.89, 4.7], [8.18, 4.82, 4.87], [9.22, 10.52, 6.21], [3.71, 2.97, 8.56], [3.17, 11.72, 7.85], [12.88, 11.54, 12.38], [10.83, 8.16, 10.3], [5.75, 4.17, 11.79], [9.88, 2.29, 6.58]], "S": [[10.31, 5.35, 5.17], [6.25, 8.61, 8.19], [10.12, 7.08, 8.29], [5.97, 6.02, 10.62], [9.81, 14.3, 3.35], [12.5, 1.37, 1.59], [1.18, 12.75, 7.73], [8.59, 8.45, 5.67], [1.78, 1.99, 8.12], [3.01, 1.21, 14.16], [2.74, 9.87, 9.05], [12.21, 8.04, 5.93], [7.61, 5.38, 2.79], [9.69, 13.81, 14.21], [10.38, 7.89, 2.54], [13.14, 13.67, 13.01], [14.07, 8.03, 2.48], [13.09, 4.71, 8.55], [3.53, 5.07, 7.89], [8.57, 2.37, 0.98], [11.03, 10.57, 13.24], [10.23, 13.83, 10.66], [8.93, 11.12, 1.78], [3.79, 3.1, 10.96], [7.73, 11.84, 5.14], [0.46, 4.48, 1.26], [4.14, 11.27, 5.9], [3.38, 7.71, 5.7], [2.4, 10.29, 2.91], [1.71, 7.17, 13.5]], "Se": [[9.44, 10.8, 8.57], [4.12, 7.24, 11.03], [13.31, 0.48, 8.66], [5.98, 10.88, 10.78], [0.53, 9.78, 5.86], [7.92, 3.22, 11.67], [14.34, 7.76, 10.31], [12.01, 2.78, 5.69], [9.42, 3.32, 8.67], [8.07, 2.48, 5.03], [5.55, 14.35, 12.15], [5.61, 2.28, 7.37], [5.73, 9.31, 1.34], [11.13, 5.66, 11.29], [0.36, 10.49, 13.36], [12.54, 12.06, 1.89], [11.14, 11.08, 4.95], [8.77, 6.12, 14.05], [7.03, 5.92, 6.64], [0.17, 4.08, 12.01], [11.48, 4.56, 1.79], [10.07, 14.4, 6.94], [4.53, 4.53, 4.22], [0.55, 5.68, 4.84], [13.51, 13.91, 4.77], [3.17, 6.82, 1.85], [5.47, 4.17, 14.13], [1.55, 14.42, 11.17], [8.58, 8.33, 11.38], [13.1, 11.23, 10.11], [6.23, 14.04, 1.53], [3.46, 11.9, 14.29], [11.19, 2.39, 12.76], [4.42, 13.52, 8.73], [4.98, 12.97, 3.2], [12.71, 7.09, 13.81], [6.1, 8.55, 3.52]]}}, "density": {"method": "The volume that VASP's r²SCAN+rVV10 gave after the learned potential's quench.", "known_error": "It was about 4% under the measured density in 32 chalcogenide glasses and films.", "g_per_cm3": 3.47}, "thermal_conductivity": {"method": "Calculated by the harmonic theory of Allen and Feldman, in r²SCAN+rVV10 without spin, by our plane-wave PAW DFT code. That relaxed the cell's atoms again at its volume, to 0.003 eV/Å, and found its force constants by perturbation theory, at 300 eV and Γ. They were interpolated to 4×4×4 wavevectors, with the long-ranged forces of the Born charges. A mode's diffusivity sums its couplings to the others by the heat flux, and we gave that sum's delta function a Gaussian's standard deviation of 0.53 meV, which is four spacings of the lower half of the modes. The modes have Bose–Einstein statistics, and the structure is frozen at every temperature. Anharmonicity, the long free paths of sound waves, any electrons' heat and a film's interfaces are left out.", "known_error": "It usually reads low, and it failed its check on changes. For about 35 chalcogenide glasses and films at room temperature, it gave a median of about 0.75 of the measured value, and 0.6 to 1.15 for eight in ten. Most bulk selenides read about 0.7, as did Ge₂Sb₂Te₅, the best-measured film, while one laboratory's films and two Te-rich glasses mostly read high. It followed the changes among bulk Ge–Ga–Se glasses, but among like tellurides it did worse than assuming none. Other temperatures are unchecked, and many such glasses soften or crystallise below 600 K.", "at_300_k_w_per_m_k": 0.152, "along_x_y_and_z_at_300_k_w_per_m_k": [0.116, 0.159, 0.179], "by_temperature_w_per_m_k": {"100 K": 0.129, "150 K": 0.141, "200 K": 0.147, "250 K": 0.15, "300 K": 0.152, "400 K": 0.154, "500 K": 0.155, "600 K": 0.155}}, "dielectric_response": {"method": "Perturbation theory in r²SCAN+rVV10 by our DFT code, on one shifted k-point, with the ions' part from the harmonic modes at Γ. One soft mode can dominate that part in a cell.", "known_error": "These weren't checked against measurements, and defect levels in a quenched cell's gap can inflate them. In 99 chalcogenide cells the electronic constant was a median 6% above that of a method in VASP, and the static one 9%.", "electronic_dielectric_constant": 5.24, "static_dielectric_constant": 7.29, "mean_born_charges_e": {"Ge": 2.39, "S": -1.37, "Se": -1.03}}, "run_times": ["r²SCAN+rVV10 relaxation, perturbation theory with a field and Allen–Feldman sums in our DFT code (100 atoms): 881 s on 16 vCPUs (AMD EPYC)."]}